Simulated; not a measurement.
{"formula": "W2O2(PO4)(P2O7)", "space_group": "P2_1/c", "property": "altermagnetism and spin splitting", "method": {"name": "r²SCAN+U (U = 3 eV on W)", "program": "dft", "known_error": "Its classing of a given order agreed with a second analysis for all 137 antiferromagnets in our tests, so it is as sure as the calculated order and structure."}, "notes": ["The values leave out spin–orbit coupling.", "The remaining notes are on the crystal's structure and ground state.", "The gap in r²SCAN+U may be too narrow, but a U on Mo or W can also open a gap in a crystal that is really a metal.", "The magnetic orders were compared without spin–orbit coupling, which is strong on W, and can change which is lowest.", "r²SCAN+U can choose the wrong magnetic order, or give one to a crystal that really has none.", "A U can give moments to a compound with one d electron that really has none, as it does the metal SrVO₃, and VO₂, whose ions really pair."], "structure": {"cell": {"a": 9.817, "b": 18.874, "c": 6.346, "beta": 107.18}, "sites": [["W", "4e", 0.0652, 0.1629, 0.3912], ["W", "4e", 0.3861, 0.6273, 0.8165], ["P", "4e", 0.0391, 0.6737, 0.6555], ["P", "4e", 0.2995, 0.5901, 0.2697], ["P", "4e", 0.3081, 0.0346, 0.5132], ["O", "4e", 0.0401, 0.1476, 0.6881], ["O", "4e", 0.0459, 0.1494, 0.0725], ["O", "4e", 0.0734, 0.7475, 0.1736], ["O", "4e", 0.1453, 0.6067, 0.2113], ["O", "4e", 0.1606, 0.0652, 0.4339], ["O", "4e", 0.185, 0.6332, 0.7166], ["O", "4e", 0.2121, 0.2138, 0.4622], ["O", "4e", 0.3224, 0.5076, 0.2387], ["O", "4e", 0.3446, 0.5152, 0.8534], ["O", "4e", 0.3778, 0.6279, 0.1232], ["O", "4e", 0.3819, 0.6038, 0.5124], ["O", "4e", 0.4178, 0.0948, 0.587], ["O", "4e", 0.4233, 0.7141, 0.8144]], "relaxed_in": "r²SCAN+U (U = 3 eV on W)", "starting_structure": "a calculated one from the Materials Project"}, "values": {"is_altermagnet": false, "largest_spin_moment_within_a_sphere_μB": 0.33, "best_other_order_less_best_altermagnet_meV_per_magnetic_atom": 0.0}, "ground_state": {"method": "r²SCAN+U", "program": "dft", "energy_above_hull_meV_per_atom": 4, "magnetic_order": "antiferromagnetic"}, "notes_on_the_results": {"notes": ["In the calculated order, spins are opposed in all of the W1–W1 pairs at 4.57 Å and in none at 6.35 Å. An element's sites are numbered as they come in the structure. The real crystal's pattern can be another.", "It isn't an altermagnet, since an inversion takes one spin's atoms to the other's, which makes the two spins' bands the same at every k-point. Of the orders that were searched, the best altermagnet lies within 0.5 meV per magnetic atom of it, which is too close to rank. That compares the best order of each sort on the structure and k-points of the search's rougher runs, and so leaves out what each gains by relaxing."]}}